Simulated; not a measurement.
{"formula": "SrRuO3", "space_group": "C222_1", "property": "surface energy and work function", "of": {"face": "(0 0 1)", "termination": "half a plane of SrO, with O at 0.25 Å and Ru at 1.25 Å beneath it as cut"}, "method": {"name": "r²SCAN on a slab", "program": "dft", "known_error": "In our r²SCAN tests on four faces of Fe and Ni, work functions were 0.25 to 1.0 eV too low, and Fe's mean surface energy matched measurement; other magnets' are untested."}, "notes": ["Those differ slightly, which adds to the error of any difference between the runs, and can by itself fail a check.", "The surface stress is rough: in our test on one face of a metal, it went from 0.8 to 1.9 N/m with the mesh and the thickness.", "The moments are sizes, for each element's outermost atoms, however deep those lie. Each is within a sphere whose radius is about 0.4 of its atom's shortest bond, so a change in that bond at the face changes the value by that alone.", "The cut leaves half of one plane on each side, and a face that ends in a whole plane can have very different values.", "The slab is bare and stoichiometric. A learned potential (PET-OMat) chose its cut and starting positions, from which r²SCAN relaxed it, with its middle held. A reconstruction may have been missed, and no other thickness was tried.", "The remaining notes are on the crystal's structure and ground state.", "Without a U, r²SCAN can turn an insulating oxide or halide with moments into a metal.", "r²SCAN can give a metal moments that are too large, or that the real one lacks, and can choose the wrong order."], "caution": "Some of these results are doubtful; see the notes after them.", "structure": {"cell": {"a": 5.597, "b": 9.635, "c": 9.388}, "sites": [["Sr", "4a", 0.0328, 0, 0], ["Sr", "4b", 0, 0.3454, 0.25], ["Ru", "8c", 0.0365, 0.3309, 0.8828], ["O", "4a", 0.5765, 0, 0], ["O", "4b", 0, 0.8308, 0.25], ["O", "8c", 0.1731, 0.2492, 0.4723], ["O", "8c", 0.2368, 0.4104, 0.7231]], "relaxed_in": "r²SCAN", "starting_structure": "a calculated one from the Open Quantum Materials Database", "slab": {"atoms": 80, "thickness_A": 18.8, "surface_cell": {"a": 5.6, "b": 9.64, "gamma": 90.0}}}, "values": {"surface_energy_J_per_m2": 1.43, "work_function_eV": 3.84, "tensile_surface_stress_averaged_over_directions_N_per_m": -1.1, "outer_atoms_move_out_from_slab_middle_A": {"O": 0.22, "Sr": 0.03}, "moment_within_spheres_of_topmost_atoms_μB": {"Ru": 1.14}, "their_moment_within_spheres_in_the_crystal_μB": {"Ru": 0.87}}, "measured": ["Measured on SrRuO3 (Pnma): work function 5.3 eV (approximate value).", "Measured on SrRuO3 (perovskite, Pnma): work function 5.2 eV."], "ground_state": {"method": "r²SCAN", "program": "dft", "energy_above_hull_meV_per_atom": 27, "magnetic_order": "antiferromagnetic"}, "notes_on_the_results": {"notes": ["The slab was started in the crystal's magnetic order, and no other was tried, but the spins of some Ru atoms near a face turned over.", "The cut breaks 18.5 Sr–O (2.48 to 2.88 Å) and 11.1 Ru–O (2.01 to 2.02 Å) bonds per nm², besides 7.4 Sr–O (3.20 Å) contacts, for the two new faces together.", "Another cut of this face gives 1.57 J/m², as the mean of its two sides.", "Another cut of this face gives 1.44 J/m², as the mean of its two sides.", "The remaining notes are on the crystal's structure and ground state.", "The crystal lies 27 meV per atom above another structure of this formula, one from the Materials Project in space group Pnma.", "The ground state leaves out spin–orbit coupling, which is strong on Ru, and can change or remove the moments, and with them the order and any gap."]}, "run_times": {"this_property": ["The learned potential PET-OMat, first guess at the structure, which DFT may not use (20 atoms): 8 s on 4 vCPUs (Intel Xeon).", "The learned potential PET-OMat, screening and relaxations of candidate slabs, 3 runs (at most 96 atoms): from 72 s (1 face) to 5.0 min (12 faces) on 16 vCPUs (AMD EPYC), summing to 9.1 min.", "r²SCAN relaxation in a fixed cell, 3 runs (60 atoms, 28 k-points, spin-polarised, cell with vacuum): from 5.3 min (6 steps) to 7.2 min (8 steps) on 16 vCPUs (AMD EPYC), summing to 19 min.", "r²SCAN single point, 8 runs (spin-polarised): from 1.9 min (20 atoms, 700 k-points) to 8.8 min (60 atoms, 60 k-points, cell with vacuum) on 16 vCPUs (AMD EPYC), summing to 41 min.", "r²SCAN single point, 2 runs (80 atoms, 60 k-points, spin-polarised, cell with vacuum): 6.9 to 7.3 min each on 32 vCPUs (AMD EPYC).", "r²SCAN relaxation in a fixed cell, with its SCF unconverged (40 atoms, 49 k-points, spin-polarised, cell with vacuum): 14 min on 16 vCPUs (AMD EPYC).", "r²SCAN relaxation in a fixed cell (40 atoms, 49 k-points, spin-polarised, cell with vacuum, 18 steps): 2.1 h on 32 vCPUs (AMD EPYC).", "r²SCAN relaxation in a fixed cell, 2 runs (80 atoms, 28 k-points, spin-polarised, cell with vacuum): 2.5 h (11 steps) and 3.2 h (17 steps) on 16 vCPUs (AMD EPYC).", "Together these used 186 vCPU-hours.", "These runs were for 6 cuts of its faces together."]}}